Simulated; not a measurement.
{"formula": "Al2S3", "space_group": "I4_1/amd", "property": "point defect", "of": {"defect": "Al vacancy", "site": ["Al", "8e", 0, 0.25, 0.2047]}, "method": {"name": "r²SCAN supercell at one k-point, searched from several starting structures in PBEsol, corrected for its size, and set against HSE06's band edges", "program": "VASP 6.6.1, with our DFT code for the band edges and the permittivity, and pydefect 0.10.1 for the correction", "known_error": "This sort of defect wasn't checked systematically, but donors' levels deeper than 0.1 eV were 0.4 eV from measured ones on average, and anion vacancies' 0.6 eV, and localised holes were up to 0.8 eV too deep; formation energies were 0.5 eV off for Schottky and Frenkel pairs, nearly all in halides, and a like calculation of neutral oxygen vacancies was 0.8 eV off."}, "notes": ["The remaining notes are on the crystal's structure and ground state.", "The gap in r²SCAN is typically 20 to 30% too narrow, by our tests."], "caution": "Some of these results are doubtful; see the notes after them.", "structure": {"origin_choice": 2, "cell": {"a": 7.049, "c": 29.966}, "sites": [["Al", "8c", 0, 0, 0], ["Al", "8e", 0, 0.25, 0.2047], ["Al", "16h", 0, 0.0204, 0.6683], ["S", "16h", 0, 0.0072, 0.7496], ["S", "16h", 0, 0.013, 0.078], ["S", "16h", 0, 0.0192, 0.4131]], "relaxed_in": "r²SCAN", "starting_structure": "a calculated one from the Materials Project"}, "values": {"host_band_gap_eV": 2.59, "stable_charges": [3, 1, -2, -3], "further_charges_may_be_stable": true, "transition_levels": [{"charges": "+3/+1", "above_valence_band_eV": 0.2, "below_conduction_band_eV": 2.38}, {"charges": "+1/-2", "above_valence_band_eV": 0.79, "below_conduction_band_eV": 1.79}, {"charges": "-2/-3", "above_valence_band_eV": 1.07, "below_conduction_band_eV": 1.52, "kind": "hole localised at the defect"}], "formation_energy_with_fermi_level_at_valence_band_top_eV": {"+3": 1.14, "+1": 1.54, "0": 2.85, "-2": 3.92, "-3": 4.99}, "formation_energy_with_fermi_level_in_mid_gap_eV": 1.11, "growth_for_these_energies": {"favours_the_defect": "most", "chemical_potentials_from_elements_at_0_K_eV": {"Al": -3.11}, "in_equilibrium_with": ["elemental S"]}, "opposite_growth": {"chemical_potentials_from_elements_at_0_K_eV": {"Al": 0.0}, "in_equilibrium_with": ["elemental Al"], "adds_to_formation_energy_eV": 3.11}, "unpaired_electrons": {"+3": 0, "+1": 0, "-2": 1, "-3": 0}, "capture_of_a_carrier": {"charge_before": -2, "captures": "electron", "zero_phonon_line_eV": 1.52, "relaxation_energy_eV": 0.86, "mean_phonon_energy_meV": 39, "huang_rhys_factor": 22.0, "classical_barrier_to_nonradiative_capture_eV": 0.13, "emission_peak_if_radiative_eV": 0.66, "emission_width_at_300_K_eV": 0.54}}, "ground_state": {"method": "r²SCAN", "program": "our DFT code", "energy_above_hull_meV_per_atom": 0, "magnetic_order": "none"}, "notes_on_the_results": {"notes": ["Charges from +3 to −3 were calculated, in a supercell of 80 atoms whose images lie 10.0 Å apart. There, at one mean-value k-point, away from Γ, VASP relaxed 46 defect structures with PBEsol, and then, with r²SCAN, the best at each charge that the defect held. A relaxation stops, often at its first step in the second functional, once it is predicted to gain under 4 meV more in the first or 8 meV in the second, and that gain is counted. One that runs out of steps may have up to 50 meV left. The size correction (after Kumagai and Oba) uses a static permittivity of 10.2 to 10.7 by axis. Of three sites it is on the one that is lowest at a charge of −3, by 1.61 and 1.83 eV in PBEsol. Its other charges were started only there, and on another site its levels may differ.", "Aligned by the mean electrostatic potential, HSE06's valence-band top lies 0.46 eV below r²SCAN's, and its conduction-band bottom 0.05 eV above r²SCAN's, whose gap is 2.07 eV with the supercell's settings. Unless it is said below, a deep level stays put while those edges move, so its depth changes by that edge's shift.", "The level (+3/+1) takes more than one electron at once (negative U), and there the charge +2 lies 2.03 eV higher. The level (+1/−2) takes more than one electron at once (negative U), and there the charge 0 lies 0.51 eV higher and −1 lies 0.06 eV higher. At the level (−2/−3) the hole is localised on a pair of S that were 3.36 Å apart. Its energy is taken from the orbital that it empties, in the distorted cell with that orbital filled, since r²SCAN would spread it out, and moves with the valence-band top from r²SCAN to HSE06.", "At a charge of −3, its 4 nearest S (at first 2.27 Å away) move about 0.05 Å outwards. At a charge of +1, one S atom nearby moves 2.1 Å, into the empty site, and then has 2 S at 2.08 Å. At a charge of +3, one S atom nearby moves 1.9 Å, into the empty site, and then has 2 S at 1.97 to 2.07 Å, while one other S atom moves 1.7 Å towards the site, and 4 atoms have between them formed 3 S–S bonds of 1.97 to 2.08 Å. At a charge of −2 the defect has the localised hole. It is shared by two S, which close from 3.36 to 3.03 Å and hold 47% and 36% of its orbital.", "At a charge of −2 the defect can capture an electron from the conduction-band bottom, which frees 1.52 eV. The atoms then move, by 2.4 amu^½ Å in mass-weighted distance, and give 0.86 eV to phonons, so the emission peaks at 0.66 eV. Of that relaxation, 0.19 eV is the correction for the cell's size, mostly for the ions' polarisation beyond it. The motion and its forces are only those within the cell. By the forces that set off that motion, the phonons' mean energy is 39 meV, and so the Huang–Rhys factor is 22. That makes the band 0.43 eV wide at half its height in the cold, and 0.54 eV at 300 K. The two states' parabolas cross 0.13 eV up, which is the classical barrier to capture without light. Any error in HSE06's gap passes into these energies. Stiff modes rule the phonons' mean energy, so the Huang–Rhys factor is a lower bound. In our tests in GaN, this method's emission peaks were 0.15 to 0.9 eV too low.", "At a charge of −1 or above, the vacancy's holes can bond the anions around it in many ways. So further starting structures brought those anions together, or moved one towards the empty site. The most promising new structures, if any, were also relaxed in r²SCAN, and count where it finds them clearly lower. A still lower one isn't ruled out. That near the valence-band top, and at so high a charge, (+3/+1) may not lie in the gap at all, given the error of the correction for the cell's size.", "By this method a hole also traps itself in the perfect crystal, by 0.28 eV, so no more than the rest of its depth binds it to the defect.", "These numbers aren't settled, and are only for information. With the Fermi level at the valence-band top, the formation energy came out at 3.19 eV at a charge of −1.", "With the Fermi level at the valence-band top, the formation energy is 3.37 eV at a charge of +2. By these runs that charge is never stable.", "With the Fermi level less than 0.92 eV below the conduction-band bottom its energy is below zero, so it would form until it had pushed the Fermi level back.", "The size correction reaches 1.6 eV, so the energy at a charge of −3 is less sure. The level (+3/+1) lies inside r²SCAN's own valence band, and would leave the gap if it moved with that edge to HSE06's. By this method, the last hole at a charge of +3 is bound hardly more deeply, if at all, than one that traps itself in the perfect crystal, which gains 0.28 eV with its self-interaction avoided. So it may belong or pass to the host, and that charge may not be stable. Only the nearest neighbours are listed, so longer bonds may be left out. HSE06 often makes so wide a gap too narrow, by a few tenths of an eV or, in the widest, by over 2 eV, so levels may lie further from one edge or both than is given, and one just inside the true gap may be missed. The edges' error also passes into the formation energies of charged states, and of those with a shallow or localised carrier."]}, "run_times": {"this_property": ["Our DFT code, r²SCAN single point (40 atoms, 25 k-points): 17 s on 4 vCPUs (AMD EPYC).", "Our DFT code, HSE06 single point with band energies (40 atoms, 25 k-points, bands at 1 k-point): 2.5 min on 32 vCPUs (AMD EPYC).", "Our DFT code, r²SCAN single point with band energies (40 atoms, 25 k-points, bands at 4 k-points): 9 s on 16 vCPUs (AMD EPYC).", "Our DFT code, r²SCAN DFPT Γ-point phonons, permittivity and Born charges with their ground state (40 atoms, 25 k-points, further k-points of its own for the field's response): 2.0 min on 16 vCPUs (AMD EPYC).", "pydefect, finite-size charge corrections, 55 runs: 2 to 4 s each on 4 vCPUs, summing to 2.1 min.", "Its runs, timed or not, include those on the perfect crystal, and any on an element, but not those behind its hull of competing phases."]}}